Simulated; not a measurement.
{"formula": "ScCoPtIn", "space_group": "F-43m", "property": "orbital make-up of the electronic states", "method": {"name": "r²SCAN, with Löwdin's projections of the states", "program": "our DFT code", "known_error": "In our tests on 61 crystals, our DFT code and VASP agreed within 0.05 eV on a centre and 1 point on a share nine times in ten, but another choice of orbitals often changes a share by 10 to 60% of itself, and typically moves a centre by 0.1 eV, or by 0.3 for an early metal's d and 0.7 for a metal's p."}, "notes": ["Our DFT code projects the states on free atoms' orbitals, made orthogonal by Löwdin's method, and our own script averages over energy, so counts and shares are approximate.", "A shell's centre is the mean energy of the middle 80% of its filled states, over all its element's atoms, and its marks are the means around their 10% and 90% points. Its count includes its share of the bonds, so a formally empty shell has one too.", "Energies are from the Fermi level, and states are counted down to −12 eV, or −17 for Sc 3d, In 5s and In 5p. A shell may have gaps between its marks, so its centre is a mean and needn't be a level. Weight in a distant band can pull a mark far out, and the centre too.", "Densities of states are of both spins, and are converged to about 5%, except beside narrow peaks and in dips. Those at the Fermi level are averaged over about 0.1 eV, so beside a steep edge they take in its tail.", "The rest of the states lies in shells that aren't named, such as most elements' outer s, or in no orbital, as between the atoms. Most metals' empty p shells aren't projected on, so their neighbours' counts and shares take in part of that weight.", "The d shell of Sc is wide enough to take in part of the neighbours' states, so its weight in the filled states and at the Fermi level can be too high.", "These states are calculated without spin–orbit coupling, which would split In 5p and Pt 5d.", "The remaining notes are on the crystal's structure and ground state.", "r²SCAN puts the magnetic metals Cr, Fe and Co too low in energy beside many of their compounds, so one that has been made can seem unstable, most of all where that element is among its competing phases.", "r²SCAN can give a metal moments that are too large, or that the real one lacks, and can choose the wrong order."], "caution": "The crystal's structure or ground state is in some doubt; see the notes after the results.", "values": {"filled_shells": {"Sc 3d": {"electrons_per_atom": 1.9, "centre_eV": -2.44, "lower_mark_eV": -5.5, "upper_mark_eV": -0.5}, "Co 3d": {"electrons_per_atom": 7.8, "centre_eV": -2.04, "lower_mark_eV": -3.7, "upper_mark_eV": -1.0}, "Pt 5d": {"electrons_per_atom": 9.0, "centre_eV": -3.71, "lower_mark_eV": -4.9, "upper_mark_eV": -2.2}, "In 5s": {"electrons_per_atom": 1.2, "centre_eV": -6.6, "lower_mark_eV": -8.4, "upper_mark_eV": -2.0}, "In 5p": {"electrons_per_atom": 2.6, "centre_eV": -3.27, "lower_mark_eV": -5.9, "upper_mark_eV": -0.7}}, "states_at_the_fermi_level_per_eV_per_atom": 0.27, "mean_states_per_eV_per_atom_in_ranges_from_the_fermi_level": {"−1.5 to 0 eV": 0.85, "−0.3 to 0 eV": 0.28, "0 to 0.3 eV": 0.28, "0 to 1.5 eV": 0.42}, "shares_at_the_fermi_level_percent": {"Sc 3d": 37, "In 5p": 21, "Co 3d": 17, "Pt 5d": 10, "In 5s": 3, "the rest": 12}, "states_at_the_fermi_level_per_eV_per_atom_of_its_element": {"Sc 3d": 0.4, "Co 3d": 0.18, "Pt 5d": 0.11, "In 5s": 0.027, "In 5p": 0.23}}, "structure": {"cell": {"a": 6.425}, "sites": [["Sc", "4a", 0, 0, 0], ["Co", "4c", 0.25, 0.25, 0.25], ["Pt", "4d", 0.75, 0.75, 0.75], ["In", "4b", 0.5, 0.5, 0.5]], "relaxed_in": "r²SCAN", "starting_structure": "a calculated one from the Open Quantum Materials Database"}, "ground_state": {"method": "r²SCAN", "program": "our DFT code", "energy_above_hull_meV_per_atom": 66, "magnetic_order": "antiferromagnetic"}, "notes_on_the_results": {"notes": ["Within 1.5 eV of the Fermi level the density of states, per eV and atom and averaged over about 0.1 eV, is highest (1.76) at −1.40 eV. It stays above half of that from −1.63 to −0.68 eV, which reaches beyond those 1.5 eV. Within 1.5 eV of the Fermi level it is lowest (0.27) at +1.00 eV.", "The remaining notes are on the crystal's structure and ground state.", "In its magnetic order, a distortion strains the crystal by up to 0.2%, which is averaged out in the structure that is given."]}, "run_times": {"this_property": ["Our DFT code, r²SCAN single point with density of states (8 atoms, 384 k-points, 2,250-point k-mesh for the density of states, spin-polarised): 57 s on 16 vCPUs (Intel Xeon)."]}}